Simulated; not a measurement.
{"formula": "BaZn3V2O8(OH)2", "space_group": "R-3m", "property": "lattice thermal conductivity", "of": {"temperature_K": 300}, "method": {"name": "harmonic phonons by finite displacements in r²SCAN", "program": "Our DFT code for the forces and phonopy 4.13 for the interpolation, with our own scripts for the force constants and sums", "known_error": "In our tests of r²SCAN, 11 of 136 crystals with a measured structure had an imaginary mode, and in 7 crystals whose lowest mode was at 20i to 73i cm⁻¹, VASP's lay within 9 cm⁻¹ of it."}, "notes": ["The remaining notes are on the crystal's structure and ground state.", "In our tests on thirteen oxides of pentavalent V, the gap in r²SCAN was from 13% narrower than the measured one to 30% wider, and more often wider."], "structure": {"cell": {"a": 5.941, "c": 20.941}, "sites": [["Ba", "3a", 0, 0, 0], ["Zn", "9d", 0.5, 0, 0.5], ["V", "6c", 0, 0, 0.4121], ["O", "6c", 0, 0, 0.2102], ["O", "6c", 0, 0, 0.3326], ["O", "18h", 0.1607, 0.8393, 0.562], ["H", "6c", 0, 0, 0.2577]], "relaxed_in": "r²SCAN", "starting_structure": "a measured one from the Crystallography Open Database"}, "values": {"conductivity_W_per_m_K": null}, "ground_state": {"method": "r²SCAN", "program": "our DFT code", "energy_above_hull_meV_per_atom": 0, "magnetic_order": "none"}, "notes_on_the_results": {"notes": ["No conductivity was calculated, since the Boltzmann equation needs every phonon to be real.", "There are imaginary modes at 2 of the 4 wavevectors that were calculated. The lowest calculated mode is 21i cm⁻¹ at Γ. It has 51% of its kinetic energy on Ba, 29% on O and 16% on Zn, and moves the atoms mostly perpendicular to c. O moves furthest. So the crystal would probably distort at 0 K, unless zero-point motion prevents it. Heat can make such a structure stable, which harmonic phonons can't show."]}, "run_times": {"this_property": ["Our DFT code, r²SCAN single point (18 atoms, 128 k-points): 16 s on 4 vCPUs (AMD EPYC).", "Our DFT code, r²SCAN single point, 61 runs: from 11 s (18 atoms, 128 k-points) to 37 s (36 atoms, 64 k-points) on 16 vCPUs (AMD EPYC), summing to 22 min.", "Our DFT code, r²SCAN DFPT permittivity and Born charges with their ground state (18 atoms, 50 k-points, further k-points of its own for the field's response): 11 s on 16 vCPUs (AMD EPYC).", "phonopy, phonon spectrum and thermal properties from given force constants (18 atoms): 6 s on 4 vCPUs (AMD EPYC).", "phonopy, phonon density of states from given force constants (18 atoms): 3 s on 4 vCPUs (AMD EPYC).", "Together these used 6.0 vCPU-hours."]}}